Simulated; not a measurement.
{"formula": "YSc3Mg12", "space_group": "P4/mmm", "property": "electric field gradients and quadrupole couplings", "method": {"name": "r²SCAN", "program": "dft", "known_error": "In our tests on 74 crystals, none a known magnet or with a U, 83 quadrupole couplings lay typically 10% from the measured ones, but small ones can be far off, and in four salts with nearly degenerate d orbitals Fe's Mössbauer splittings were mostly 1.6 to 3 times too large."}, "notes": ["The gradients are for atoms at rest. Vzz is the tensor's principal value of largest size. A coupling is the size of eQVzz/h, for the isotope's tabulated quadrupole moment Q (Stone, IAEA, INDC(NDS)-0833, 2021). A site's number counts its element's sites in the structure's order.", "The gradients are those of the magnetic state, whose order, uneven filling of the orbitals or slight distortion can give a site a gradient or an asymmetry that the structure's symmetry forbids. Where it makes a site's atoms differ, the largest is given. An NQR line leaves out the hyperfine field of that order, which would split it."], "caution": "The crystal's structure or ground state is in some doubt; see the notes after the results.", "values": {"sites": {"Y": {"Vzz_1e21_V_per_m2": 1.18, "asymmetry": 0.0}, "Sc1": {"Vzz_1e21_V_per_m2": -0.33, "asymmetry": 0.0, "Vzz_axis": "along c", "isotope": "45Sc", "quadrupole_coupling_size_MHz": 1.74, "highest_NQR_line_MHz": 0.373}, "Sc2": {"Vzz_1e21_V_per_m2": -0.35, "asymmetry": 0.0, "Vzz_axis": "along c", "isotope": "45Sc", "quadrupole_coupling_size_MHz": 1.86, "highest_NQR_line_MHz": 0.398}, "Mg1": {"Vzz_1e21_V_per_m2": 0.81, "asymmetry": 0.0, "isotope": "25Mg", "quadrupole_coupling_size_MHz": 3.92, "highest_NQR_line_MHz": 1.18}, "Mg2": {"Vzz_1e21_V_per_m2": 1.1, "asymmetry": 0.0, "isotope": "25Mg", "quadrupole_coupling_size_MHz": 5.27, "highest_NQR_line_MHz": 1.58}, "Mg3": {"Vzz_1e21_V_per_m2": 1.03, "asymmetry": 0.0, "isotope": "25Mg", "quadrupole_coupling_size_MHz": 4.94, "highest_NQR_line_MHz": 1.48}, "Mg4": {"Vzz_1e21_V_per_m2": 0.89, "asymmetry": 0.02, "isotope": "25Mg", "quadrupole_coupling_size_MHz": 4.26, "highest_NQR_line_MHz": 1.28}, "Mg5": {"Vzz_1e21_V_per_m2": 0.74, "asymmetry": 0.39, "isotope": "25Mg", "quadrupole_coupling_size_MHz": 3.55, "highest_NQR_line_MHz": 1.03}}}, "structure": {"cell": {"a": 4.578, "c": 17.957}, "sites": [["Y", "1a", 0, 0, 0], ["Sc", "1b", 0, 0, 0.5], ["Sc", "2g", 0, 0, 0.2553], ["Mg", "1c", 0.5, 0.5, 0], ["Mg", "1d", 0.5, 0.5, 0.5], ["Mg", "2h", 0.5, 0.5, 0.2555], ["Mg", "4i", 0, 0.5, 0.1319], ["Mg", "4i", 0, 0.5, 0.3777]], "relaxed_in": "r²SCAN", "starting_structure": "a calculated one from the Alexandria database"}, "ground_state": {"method": "r²SCAN", "program": "dft", "energy_above_hull_meV_per_atom": 10, "magnetic_order": "antiferromagnetic"}, "notes_on_the_results": {"notes": ["At Sc1, a coarser mesh of k-points changes the gradient by 9%.", "At Sc2, a coarser mesh of k-points changes the gradient by 10%.", "At Y, Mg1, Mg2, Mg3, Mg4 and Mg5, a coarser mesh of k-points may change the gradient by up to a quarter, or by 0.04 × 10²¹ V/m² where it is small.", "The remaining notes are on the crystal's structure and ground state.", "Only some starts reach its moments, and DFT often gives such a metal moments that the real one lacks, so this one's may not be real."]}, "run_times": {"this_property": ["r²SCAN single point with electric field gradients, 2 runs (32 atoms, spin-polarised): 67 s (100 k-points) and 81 s (128 k-points) on 16 vCPUs (AMD EPYC)."]}}